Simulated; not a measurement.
{"formula": "Ba2AuGa3Al4", "space_group": "P-4m2", "property": "electric field gradients and quadrupole couplings", "method": {"name": "r²SCAN", "program": "dft", "known_error": "These runs use's own PAW data, which differ from the ground state's."}, "notes": ["The gradients are for atoms at rest. Vzz is the tensor's principal value of largest size. A coupling is the size of eQVzz/h, for the isotope's tabulated quadrupole moment Q (Stone, IAEA, INDC(NDS)-0833, 2021). A site's number counts its element's sites in the structure's order.", "Spin–orbit coupling is left out, which can move the gradients at and beside Au. In our tests it moved some heavy elements' by next to nothing, and Bi's in Bi₂Se₃ by over half."], "caution": "Some of these results are doubtful; see the notes after them.", "values": {"sites": {"Ba": {"Vzz_1e21_V_per_m2": -3.46, "asymmetry": 0.57, "isotope": "137Ba", "quadrupole_coupling_size_MHz": 19.7, "highest_NQR_line_MHz": 10.4}, "Au": {"Vzz_1e21_V_per_m2": -13.7, "asymmetry": 0.0, "Vzz_axis": "along c", "isotope": "197Au", "quadrupole_coupling_size_MHz": 181, "highest_NQR_line_MHz": 90.7}, "Ga1": {"Vzz_1e21_V_per_m2": -7.89, "asymmetry": 0.0, "isotope": "69Ga", "quadrupole_coupling_size_MHz": 32.6, "highest_NQR_line_MHz": 16.3}, "Ga2": {"Vzz_1e21_V_per_m2": -0.44, "asymmetry": 0.27, "isotope": "69Ga", "quadrupole_coupling_size_MHz": 1.81, "highest_NQR_line_MHz": 0.914}, "Al1": {"Vzz_1e21_V_per_m2": -1.66, "asymmetry": 0.0, "isotope": "27Al", "quadrupole_coupling_size_MHz": 5.9, "highest_NQR_line_MHz": 1.77}, "Al2": {"Vzz_1e21_V_per_m2": -1.66, "asymmetry": 0.0, "isotope": "27Al", "quadrupole_coupling_size_MHz": 5.88, "highest_NQR_line_MHz": 1.76}, "Al3": {"Vzz_1e21_V_per_m2": 0.52, "asymmetry": 0.92, "isotope": "27Al", "quadrupole_coupling_size_MHz": 1.84, "highest_NQR_line_MHz": 0.492}}}, "structure": {"cell": {"a": 4.532, "c": 11.036}, "sites": [["Ba", "2g", 0, 0.5, 0.2497], ["Au", "1a", 0, 0, 0], ["Ga", "1b", 0.5, 0.5, 0], ["Ga", "2g", 0, 0.5, 0.6325], ["Al", "1c", 0.5, 0.5, 0.5], ["Al", "1d", 0, 0, 0.5], ["Al", "2g", 0, 0.5, 0.878]], "relaxed_in": "r²SCAN", "starting_structure": "a calculated one from the Alexandria database"}, "ground_state": {"method": "r²SCAN", "program": "dft", "energy_above_hull_meV_per_atom": 31, "magnetic_order": "none"}, "notes_on_the_results": {"notes": ["By Löwdin's projections in the DFT code, Au's d orbitals hold 9.58 electrons, and dxy + dx²−y² − (dxz + dyz)/2 − dz² is 0.00, with z along the axis of Vzz. These counts move charge from anions to cations, so they compare only between sites with like neighbours, and to about 0.03 electron. A positive imbalance makes Vzz more positive, but uneven p orbitals, which aren't counted, often outweigh it.", "The gradient at Au is less sure than the known error says. Those of linear gold(I) were 11 to 38% too small, and those of square-planar gold(III) up to 1.9 mm/s off, most of all where the measured one is near zero.", "At Ba, Ga1, Ga2, Al1, Al2 and Al3, a coarser mesh of k-points may change the gradient by up to a quarter, or by 0.04 × 10²¹ V/m² where it is small.", "Where the asymmetry is near 1, Vzz's sign and axis say little."]}, "run_times": {"this_property": ["r²SCAN single point with electric field gradients (10 atoms, 1,690 k-points): 2.1 min on 4 vCPUs (Intel Xeon).", "r²SCAN single point with electric field gradients on a coarser k-mesh as a check (10 atoms, 784 k-points): 53 s on 4 vCPUs (Intel Xeon).", "r²SCAN single point (10 atoms, 384 k-points): 32 s on 4 vCPUs (AMD EPYC).", "Together these used 14 vCPU-minutes."]}}